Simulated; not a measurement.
{"material": "amorphous Hf₅₈Al₃₀Zr₁₂ oxide", "family": "amorphous high-κ oxides", "design": {"base": "Hf", "second": "Al", "second_percent": 30, "third": "Zr", "third_percent": 12, "fourth": null, "fourth_percent": 0, "nitrogen": 0}, "nominal_atomic_percent": {"Al": 10.53, "Hf": 20.35, "O": 64.91, "Zr": 4.21}, "method": "The learned potential PET-MAD-S 1.6 cooled 6 melts of about 98 atoms (starting temperature 4000 to 4500 K) at 89 to 270 K/ps, with its pressure corrected to DFT's, to 45% of their starting temperature, and then to 300 K in a few ps. r²SCAN+rVV10 then relaxed each glass's atoms and volume at 0 K. Springs kept the hot anions from pairing. So fast a quench leaves more disorder than a real glass has, and the composition may really crystallise or unmix. VASP then calculated the cells in r²SCAN+rVV10 at one k-point, without spin. A cell counts as relaxed if no force is over 0.15 eV/Å. A learned potential proposes how the ions follow a strain or a field, and directions in which it slides are pinned. That can leave one cell's modulus a fifth too high. The moduli are Voigt's averages, an upper bound. Neighbours are counted within 1.32 times the cation's usual distance to its three nearest anions, and their means are over the cations. The mean bond length averages each kind of bond's median. The formation energy is from the elements' crystals and molecules, whose runs had their own cutoff and k-meshes, with no correction. The electrons' responses are plain r²SCAN's. The spectrum is of independent electrons on a finer mesh, with the empty bands raised by HSE06's shift. Tauc's line is fitted where α is 30,000 to 200,000 per cm, and no gap is given where it ends well below the cells' lowest transitions. The index is at 633 nm, from ε∞ in a finite field, with that spectrum's dispersion.", "check_against_measurements": {"summary": "Against measurements on dense films and bulk glasses of oxides and oxynitrides, this method's mean error, and its root-mean-square error in a change, were: density 1% low and 5% (45 cases); Young's modulus 18% low and 21% (29 cases); index 1% high and 3% (34 cases); dielectric constant κ 3% low and 37% (76 cases); Tauc gap 13% low and 23% (31 cases, and 1 with no value). Over amorphous materials of all sorts, they were 1% high and 2% for 50 bond lengths, and 1% high and 13% for 53 coordination numbers. No formation energy or thermal conductivity was compared.", "properties": {"density": {"bar": "met", "least_change_taken_as_resolved": "12%"}, "Young's modulus": {"bar": "missed, with an error in a change of 21% (23% among films), against a bar of 11% and 64% for predicting no change", "least_change_taken_as_resolved": "26%"}, "refractive index": {"bar": "missed, with an error in a change of 4.1% among films, against a bar of 3.5% and 19% for predicting no change", "least_change_taken_as_resolved": "7%"}, "dielectric constant κ": {"bar": "missed, with an error in a change of 37% (45% among films), against a bar of 15% and 90% for predicting no change", "least_change_taken_as_resolved": "57%"}, "Tauc gap": {"bar": "missed, with an error in a change of 23%, against a bar of 9% and 39% for predicting no change", "least_change_taken_as_resolved": "26%"}, "mean bond length": {"bar": "missed, with an error in a change of 2.7% among films, against a bar of 2% and 22% for predicting no change", "least_change_taken_as_resolved": "4%"}, "mean coordination number": {"bar": "missed, with an error in a change of 13% (15% among films), against a bar of 10% and 69% for predicting no change", "least_change_taken_as_resolved": "17%"}}}, "density_g_per_cm3": {"mean": 7.541, "standard_error": 0.075, "cells": 6}, "youngs_modulus_gpa": {"mean": 144.654, "standard_error": 6.136, "cells": 4}, "refractive_index": {"mean": 2.007, "standard_error": 0.003, "cells": 4}, "static_dielectric_constant": {"mean": 16.431, "standard_error": 0.485, "cells": 4}, "tauc_gap_ev": {"mean": 5.41, "standard_error": 0.074, "cells": 4}, "mean_coordination": {"mean": 5.928, "standard_error": 0.079, "cells": 6}, "mean_bond_length_angstrom": {"mean": 2.045, "standard_error": 0.007, "cells": 6}, "formation_energy_ev_per_atom": {"mean": -3.571, "standard_error": 0.004, "cells": 6}, "reuss_lower_bound_on_youngs_modulus_gpa": 123.93, "neighbours": {"Al": {"O": {"number": 4.565, "median_distance_angstrom": 1.805}}, "Hf": {"O": {"number": 6.5, "median_distance_angstrom": 2.114}}, "O": {"Al": {"number": 0.739, "median_distance_angstrom": 1.805}, "Hf": {"number": 2.037, "median_distance_angstrom": 2.114}, "Zr": {"number": 0.428, "median_distance_angstrom": 2.131}}, "Zr": {"O": {"number": 6.56, "median_distance_angstrom": 2.131}}}, "spectrum": {"note": "Near and below the gap it includes the defect states that so fast a quench leaves.", "photon_energy_ev": [4.4, 4.9, 5.4, 5.9, 6.4, 6.9, 7.4, 7.9, 8.4], "epsilon_2": [0.0, 0.0, 0.029, 0.259, 0.906, 1.944, 3.255, 4.218, 4.629]}, "notes_on_the_results": {"remarks": ["1 of the 6 melts showed Bragg peaks at first, and ended amorphous only when cooled again, faster.", "Cell 5 gave no elastic constants. They came out unstable, which this method's noise can cause.", "Cell 6 gave no elastic constants. They came out unstable, which this method's noise can cause.", "HSE06's highest filled and lowest empty levels at Γ, which may be a defect's, lie 5.12, 5.42, 5.08, 5.34 eV apart in the cells. It puts the six levels on each side of the gap 1.15 eV further apart, on average, than r²SCAN does.", "Tauc's line is fitted to the cells' mean r²SCAN spectrum of independent electrons, raised by that much, where α is 30,000 to 200,000 cm⁻¹. α first reaches 10,000 cm⁻¹ at 5.60 eV and 100,000 cm⁻¹ at 6.35 eV.", "The cells' own indices are 2.010, 2.014, 2.003, 2.001, and those cells' mean density is 7.492 g/cm³."]}, "run_times": ["melt and quench on the learned potential PET-MAD-S 1.6 (with VASP's single points, to correct its pressure), 6 runs (97 to 102 atoms): 5,298 to 9,343 s each on 4 vCPUs (AMD EPYC).", "r²SCAN+rVV10 relaxation in VASP, 6 runs (97 to 102 atoms): 247 to 1,088 s each on 16 vCPUs (AMD EPYC, Intel Xeon).", "r²SCAN response to a field in VASP, 4 runs (97 to 102 atoms): 731 to 1,712 s each on 16 vCPUs (AMD EPYC, Intel Xeon).", "r²SCAN+rVV10 force constants in VASP, 4 runs (97 to 102 atoms): 454 to 725 s each on 16 vCPUs (AMD EPYC, Intel Xeon).", "r²SCAN+rVV10 elastic constants in VASP, 4 runs (97 to 102 atoms): 916 to 2,188 s each on 16 vCPUs (AMD EPYC, Intel Xeon).", "HSE06 levels in VASP, 4 runs (97 to 102 atoms): 140 to 167 s each on 16 vCPUs (AMD EPYC, Intel Xeon).", "r²SCAN optical spectrum in VASP, 4 runs (97 to 102 atoms): 523 to 1,137 s each on 16 vCPUs (AMD EPYC).", "r²SCAN+rVV10 elastic constants in VASP, with no result, 2 runs: 894 to 960 s each on 16 vCPUs (AMD EPYC, Intel Xeon)."]}